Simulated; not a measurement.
{"formula": "C10H6CoN6NaO8", "space_group": "P-1", "property": "phonon spectrum", "method": {"name": "harmonic phonons by finite displacements in r²SCAN+rVV10", "program": "The DFT code for the forces and phonopy 4.13 for the interpolation, with our own scripts for the force constants and sums", "known_error": "In our tests of r²SCAN on insulators without moments, the highest optical frequency at Γ, without any longitudinal shift, was typically 1.3% from the measured one (91 crystals) and the entropy at 298 K 1.2% (62), with nine in ten within about 6 and 4%, but one soft polar mode was 30% too low."}, "notes": ["The force constants are from frozen waves at 8 distinct wavevectors, on a superlattice that is at least 12 Å across.", "The LO–TO splitting is from Born charges and ε∞ found by perturbation theory with r²SCAN.", "The optical frequencies at Γ are without the shift of the longitudinal modes.", "The sums over the modes are given whether or not the crystal survives to each temperature, and leave out anharmonicity and thermal expansion.", "An instability between the calculated wavevectors could be missed, as could a weak one to a uniform strain.", "The Debye temperature is that of a Debye spectrum with the same mean frequency, and can lie far from the usual one, which rests on the sound waves.", "The dispersion's lines are in the reciprocal axes of the conventional cell, and run from Γ up to the wave that doubles the primitive cell. A point with * is interpolated, which is least sure for the lowest branches, and can make a real mode imaginary. At ζ = 0 the longitudinal modes have their shift for that direction. Only the lowest and the highest modes are listed, and … stands for the rest.", "Wavevectors q are in the reciprocal axes of the conventional cell.", "The remaining notes are on the crystal's structure and ground state.", "The gap in r²SCAN+rVV10 is typically 20 to 30% too narrow, by our tests."], "structure": {"cell": {"a": 6.057, "b": 7.029, "c": 8.81, "alpha": 98.58, "beta": 100.79, "gamma": 112.69}, "sites": [["Na", "1a", 0, 0, 0], ["Co", "1f", 0.5, 0, 0.5], ["C", "2i", 0.0483, 0.6124, 0.3449], ["C", "2i", 0.0748, 0.5786, 0.7719], ["C", "2i", 0.2644, 0.4943, 0.1322], ["C", "2i", 0.3573, 0.1494, 0.7434], ["C", "2i", 0.3896, 0.6863, 0.2446], ["O", "2i", 0.2456, 0.1708, 0.8433], ["O", "2i", 0.2751, 0.9884, 0.6235], ["O", "2i", 0.3084, 0.2857, 0.4319], ["O", "2i", 0.3429, 0.107, 0.2247], ["N", "2i", 0.033, 0.3605, 0.1242], ["N", "2i", 0.2811, 0.7402, 0.3525], ["N", "2i", 0.3655, 0.1501, 0.3702], ["H", "2i", 0.0364, 0.3364, 0.569], ["H", "2i", 0.2643, 0.6852, 0.7795], ["H", "2i", 0.3509, 0.4457, 0.0464]], "relaxed_in": "r²SCAN+rVV10", "starting_structure": "a measured one from the Crystallography Open Database"}, "values": {"has_imaginary_modes": false, "highest_frequency_cm-1": 3193, "optical_frequencies_at_gamma_cm-1": [67, 89, 96, 100, 112, 114, 123, 126, 137, 150, 156, 160, 168, 171, 181, 207, 208, 215, 246, 256, 267, 277, 283, 286, 304, 321, 322, 341, 364, 393, 399, 402, 470, 485, 492, 523, 528, 547, 556, 576, 641, 682, 687, 725, 725, 750, 764, 801, 808, 828, 829, 869, 871, 894, 894, 975, 988, 1016, 1018, 1073, 1074, 1086, 1087, 1201, 1202, 1204, 1217, 1275, 1276, 1319, 1322, 1332, 1347, 1355, 1372, 1451, 1458, 1463, 1475, 1498, 1499, 1567, 1570, 1621, 1627, 1669, 1684, 3171, 3172, 3187, 3189, 3192, 3192], "highest_longitudinal_frequency_at_gamma_cm-1": 3193, "frequencies_at_zone_boundary_cm-1": {"q = (1/2, 1/2, 1/2)": [39, 49, 62, 73, 81, 87, 93, 100, 104, 123, 123, 134, 145, 152, 153, 176, 177, 185, 206, 210, 214, 242, 265, 270, 277, 284, 287, 306, 318, 322, 343, 362, 388, 394, 397, 470, 485, 493, 523, 533, 545, 557, 576, 643, 682, 686, 730, 732, 751, 766, 801, 812, 830, 830, 869, 871, 894, 895, 974, 988, 1015, 1016, 1074, 1074, 1086, 1087, 1200, 1203, 1206, 1217, 1275, 1278, 1318, 1320, 1332, 1354, 1356, 1369, 1454, 1454, 1463, 1489, 1498, 1498, 1567, 1572, 1622, 1627, 1672, 1691, 3171, 3172, 3187, 3189, 3191, 3192], "q = (0, 1/2, 1/2)": [42, 66, 70, 77, 78, 84, 102, 109, 112, 120, 128, 139, 140, 146, 153, 166, 175, 184, 187, 208, 224, 243, 268, 270, 281, 285, 290, 305, 322, 327, 340, 361, 393, 396, 408, 469, 487, 492, 522, 528, 547, 557, 577, 641, 682, 687, 724, 726, 749, 761, 802, 810, 830, 831, 872, 873, 894, 894, 975, 988, 1016, 1018, 1073, 1074, 1087, 1087, 1202, 1202, 1205, 1217, 1275, 1277, 1320, 1323, 1335, 1355, 1359, 1374, 1452, 1453, 1462, 1486, 1498, 1499, 1567, 1570, 1621, 1627, 1675, 1682, 3171, 3172, 3188, 3189, 3192, 3192], "q = (0, 1/2, 0)": [43, 64, 64, 75, 75, 82, 102, 116, 119, 122, 129, 145, 146, 152, 159, 163, 166, 175, 201, 206, 217, 242, 268, 269, 270, 287, 287, 305, 321, 328, 344, 362, 392, 400, 403, 469, 485, 491, 523, 531, 547, 558, 577, 642, 681, 687, 724, 726, 750, 760, 804, 808, 829, 831, 869, 877, 893, 895, 975, 989, 1016, 1018, 1074, 1075, 1086, 1088, 1202, 1202, 1206, 1216, 1275, 1278, 1319, 1319, 1332, 1353, 1366, 1374, 1450, 1457, 1461, 1486, 1499, 1501, 1566, 1572, 1622, 1627, 1672, 1687, 3171, 3172, 3187, 3189, 3192, 3193], "q = (1/2, 0, 0)": [45, 61, 63, 82, 84, 90, 96, 106, 111, 112, 115, 142, 149, 156, 158, 162, 170, 176, 195, 201, 221, 244, 264, 267, 280, 285, 289, 307, 320, 327, 340, 366, 391, 392, 399, 469, 484, 491, 523, 533, 546, 558, 576, 642, 684, 686, 729, 731, 749, 764, 803, 812, 829, 829, 871, 873, 890, 896, 973, 988, 1016, 1016, 1074, 1074, 1086, 1087, 1201, 1203, 1205, 1216, 1274, 1280, 1318, 1322, 1332, 1351, 1358, 1370, 1453, 1458, 1465, 1476, 1497, 1498, 1567, 1571, 1622, 1627, 1677, 1686, 3171, 3172, 3188, 3189, 3192, 3192], "q = (0, 0, 1/2)": [47, 50, 50, 65, 80, 90, 107, 107, 119, 120, 127, 145, 150, 154, 158, 164, 178, 180, 192, 211, 222, 247, 260, 266, 273, 278, 289, 304, 327, 330, 338, 364, 391, 395, 406, 470, 484, 494, 524, 531, 547, 558, 575, 642, 682, 687, 725, 726, 753, 762, 804, 806, 829, 829, 866, 874, 894, 895, 974, 989, 1017, 1018, 1075, 1075, 1086, 1088, 1202, 1202, 1206, 1216, 1275, 1277, 1318, 1319, 1340, 1347, 1363, 1373, 1452, 1457, 1473, 1476, 1499, 1499, 1567, 1572, 1621, 1626, 1682, 1692, 3171, 3172, 3188, 3189, 3192, 3193], "q = (1/2, 0, 1/2)": [50, 59, 68, 82, 84, 87, 93, 95, 116, 119, 120, 136, 144, 151, 160, 169, 171, 188, 198, 206, 212, 246, 262, 266, 269, 283, 287, 307, 321, 327, 342, 364, 391, 394, 398, 469, 488, 491, 524, 529, 547, 559, 576, 642, 683, 687, 729, 731, 750, 761, 807, 808, 829, 829, 869, 877, 893, 894, 974, 988, 1016, 1016, 1075, 1075, 1085, 1088, 1202, 1204, 1205, 1215, 1276, 1278, 1317, 1319, 1331, 1352, 1361, 1370, 1455, 1456, 1467, 1475, 1498, 1499, 1567, 1571, 1622, 1626, 1671, 1701, 3171, 3172, 3188, 3189, 3192, 3192], "q = (1/2, 1/2, 0)": [56, 59, 69, 76, 85, 87, 94, 101, 108, 120, 125, 139, 142, 154, 168, 168, 174, 177, 193, 203, 221, 248, 264, 266, 272, 279, 290, 305, 324, 330, 341, 360, 388, 394, 396, 470, 489, 494, 524, 528, 547, 558, 575, 643, 682, 686, 731, 731, 754, 763, 806, 807, 830, 830, 866, 873, 894, 896, 973, 988, 1015, 1016, 1074, 1075, 1085, 1089, 1201, 1204, 1205, 1215, 1276, 1278, 1316, 1318, 1332, 1349, 1360, 1369, 1453, 1457, 1465, 1484, 1499, 1500, 1567, 1571, 1622, 1625, 1675, 1691, 3171, 3172, 3188, 3189, 3192, 3192]}, "dispersion_cm-1": {"(ζ, 0, 0)": {"ζ = 0": [0, 0, 0, 67, 89, 99, 100, 112, 114, 123, 127, 137, 150, 156, 160, 168, 172, "…", 3172, 3187, 3189, 3192, 3192], "ζ = 1/4*": [28, 38, 54, 70, 89, 98, 100, 106, 112, 117, 119, 140, 148, 153, 160, "…", 3172, 3188, 3189, 3192, 3192], "ζ = 1/2": [45, 61, 63, 82, 84, 90, 96, 106, 111, 112, 115, 142, 149, 156, 158, "…", 3172, 3188, 3189, 3192, 3192]}, "(0, ζ, 0)": {"ζ = 0": [0, 0, 0, 67, 89, 96, 100, 114, 117, 123, 127, 139, 150, 156, 160, 168, 172, "…", 3172, 3187, 3189, 3192, 3192], "ζ = 1/4*": [21, 39, 59, 70, 86, 91, 101, 113, 119, 122, 129, 141, 147, 156, 158, "…", 3172, 3187, 3189, 3192, 3193], "ζ = 1/2": [43, 64, 64, 75, 75, 82, 102, 116, 119, 122, 129, 145, 146, 152, 159, "…", 3172, 3187, 3189, 3192, 3193]}, "(0, 0, ζ)": {"ζ = 0": [0, 0, 0, 67, 89, 96, 100, 114, 114, 123, 128, 137, 150, 158, 160, 168, 171, "…", 3172, 3188, 3189, 3192, 3192], "ζ = 1/4*": [24, 30, 53, 66, 76, 94, 104, 113, 116, 120, 127, 142, 149, 156, 160, "…", 3172, 3188, 3189, 3192, 3193], "ζ = 1/2": [47, 50, 50, 65, 80, 90, 107, 107, 119, 120, 127, 145, 150, 154, 158, "…", 3172, 3188, 3189, 3192, 3193]}}, "density_of_states": {"bin_width_cm-1": 200, "percent_of_modes": [19, 16, 9, 7, 10, 6, 12, 8, 4, 0, 0, 0, 0, 0, 0, 6]}, "mean_frequency_cm-1": 881, "mean_frequency_by_element_cm-1": {"Na": 186, "Co": 354, "C": 895, "O": 490, "N": 778, "H": 1687}, "debye_temperature_of_the_mean_frequency_K": 1690, "widest_gap_cm-1": 1464, "branch_groups": [{"branches": 21, "range_cm-1": [0, 226], "kinetic_energy_percent": {"O": 41, "C": 25, "N": 14, "Na": 13}}, {"branches": 1, "range_cm-1": [242, 248], "kinetic_energy_percent": {"C": 40, "N": 39, "O": 15}}, {"branches": 5, "range_cm-1": [256, 291], "kinetic_energy_percent": {"O": 53, "C": 21, "N": 19}}, {"branches": 1, "range_cm-1": [304, 310], "kinetic_energy_percent": {"O": 80, "N": 11}}, {"branches": 2, "range_cm-1": [318, 330], "kinetic_energy_percent": {"O": 68, "N": 17, "C": 13}}, {"branches": 1, "range_cm-1": [338, 344], "kinetic_energy_percent": {"O": 63, "N": 18, "C": 12}}, {"branches": 1, "range_cm-1": [360, 366], "kinetic_energy_percent": {"Co": 57, "O": 27}}, {"branches": 3, "range_cm-1": [388, 408], "kinetic_energy_percent": {"C": 53, "H": 16, "Co": 14}}, {"branches": 1, "range_cm-1": [469, 472], "kinetic_energy_percent": {"O": 36, "C": 28, "Co": 24, "N": 10}}, {"branches": 2, "range_cm-1": [484, 494], "kinetic_energy_percent": {"N": 36, "O": 31, "C": 29}}, {"branches": 2, "range_cm-1": [522, 533], "kinetic_energy_percent": {"N": 35, "Co": 26, "C": 18, "O": 16}}, {"branches": 1, "range_cm-1": [545, 547], "kinetic_energy_percent": {"N": 79, "O": 15}}, {"branches": 1, "range_cm-1": [556, 559], "kinetic_energy_percent": {"O": 52, "C": 28, "N": 17}}, {"branches": 1, "range_cm-1": [575, 578], "kinetic_energy_percent": {"O": 50, "C": 28, "N": 18}}, {"branches": 1, "range_cm-1": [641, 643], "kinetic_energy_percent": {"N": 72, "O": 13, "Co": 11}}, {"branches": 2, "range_cm-1": [681, 688], "kinetic_energy_percent": {"N": 55, "C": 37}}, {"branches": 2, "range_cm-1": [724, 732], "kinetic_energy_percent": {"C": 64, "N": 21}}, {"branches": 2, "range_cm-1": [749, 766], "kinetic_energy_percent": {"C": 58, "O": 28}}, {"branches": 2, "range_cm-1": [801, 812], "kinetic_energy_percent": {"C": 58, "N": 20, "H": 17}}, {"branches": 2, "range_cm-1": [828, 834], "kinetic_energy_percent": {"O": 73, "N": 26}}, {"branches": 2, "range_cm-1": [866, 877], "kinetic_energy_percent": {"O": 49, "C": 35, "N": 11}}, {"branches": 2, "range_cm-1": [890, 897], "kinetic_energy_percent": {"H": 72, "C": 25}}, {"branches": 1, "range_cm-1": [973, 975], "kinetic_energy_percent": {"H": 70, "C": 29}}, {"branches": 1, "range_cm-1": [988, 989], "kinetic_energy_percent": {"H": 73, "C": 26}}, {"branches": 2, "range_cm-1": [1015, 1018], "kinetic_energy_percent": {"H": 69, "C": 31}}, {"branches": 2, "range_cm-1": [1073, 1076], "kinetic_energy_percent": {"C": 34, "H": 34, "N": 30}}, {"branches": 2, "range_cm-1": [1085, 1089], "kinetic_energy_percent": {"C": 52, "N": 38}}, {"branches": 3, "range_cm-1": [1200, 1206], "kinetic_energy_percent": {"C": 46, "H": 33, "O": 13}}, {"branches": 1, "range_cm-1": [1215, 1217], "kinetic_energy_percent": {"C": 49, "H": 45}}, {"branches": 2, "range_cm-1": [1274, 1280], "kinetic_energy_percent": {"C": 51, "N": 45}}, {"branches": 2, "range_cm-1": [1316, 1323], "kinetic_energy_percent": {"H": 62, "C": 26}}, {"branches": 4, "range_cm-1": [1330, 1374], "kinetic_energy_percent": {"O": 35, "C": 28, "N": 27}}, {"branches": 4, "range_cm-1": [1450, 1489], "kinetic_energy_percent": {"N": 38, "C": 23, "H": 20, "O": 18}}, {"branches": 2, "range_cm-1": [1497, 1501], "kinetic_energy_percent": {"C": 46, "H": 38, "N": 14}}, {"branches": 2, "range_cm-1": [1566, 1572], "kinetic_energy_percent": {"C": 51, "N": 44}}, {"branches": 2, "range_cm-1": [1621, 1627], "kinetic_energy_percent": {"C": 79, "H": 11}}, {"branches": 2, "range_cm-1": [1669, 1707], "kinetic_energy_percent": {"C": 69, "O": 29}}, {"branches": 2, "range_cm-1": [3171, 3172], "kinetic_energy_percent": {"H": 92}}, {"branches": 4, "range_cm-1": [3187, 3193], "kinetic_energy_percent": {"H": 91}}], "zero_point_energy_meV_per_atom": 163.9, "vibrational_free_energy_meV_per_atom": {"50 K": 164, "100 K": 162, "200 K": 156, "298 K": 146, "600 K": 90, "1000 K": -25}, "vibrational_entropy_J_per_K_mol_atoms": {"50 K": 1.2, "100 K": 3.7, "200 K": 8.4, "298 K": 12.4, "600 K": 22.5, "1000 K": 32.4}, "isochoric_heat_capacity_J_per_K_mol_atoms": {"50 K": 2.3, "100 K": 5.0, "200 K": 8.7, "298 K": 11.5, "600 K": 17.5, "1000 K": 21.0}, "isochoric_specific_heat_at_298_K_J_per_g_K": 0.88, "mean_on_site_force_constant_N_per_m": {"Na": 51, "Co": 569, "C": 822, "O": 412, "N": 698, "H": 233}, "rms_displacement_along_one_axis_at_298_K_Å": {"Na": 0.137, "Co": 0.113, "C": 0.133, "O": 0.155, "N": 0.131, "H": 0.2}, "rms_displacement_along_one_axis_at_0_K_Å": {"Na": 0.068, "Co": 0.041, "C": 0.063, "O": 0.072, "N": 0.06, "H": 0.135}, "rms_displacement_by_axis_at_298_K_Å": {"Na": {"a": 0.151, "b": 0.146, "c": 0.129}, "Co": {"a": 0.118, "b": 0.122, "c": 0.106}, "C": {"a": 0.139, "b": 0.141, "c": 0.132}, "O": {"a": 0.159, "b": 0.164, "c": 0.144}, "N": {"a": 0.14, "b": 0.135, "c": 0.13}, "H": {"a": 0.19, "b": 0.223, "c": 0.206}}}, "ground_state": {"method": "r²SCAN+rVV10", "program": "dft", "energy_above_hull_meV_per_atom": 346, "magnetic_order": "none"}, "notes_on_the_results": {"notes": ["The zone's boundary is listed only where a wave doubles the cell. The softest mode there has 31% of its kinetic energy on C, 28% on O, 18% on N and 14% on Co."]}, "run_times": {"this_property": ["r²SCAN+rVV10 single point, 450 runs: from 7 s (32 atoms, 64 k-points) to 51 s (64 atoms, 32 k-points) on 16 vCPUs, summing to 3.1 h.", "r²SCAN DFPT permittivity and Born charges with their ground state (32 atoms, 60 k-points, further k-points of its own for the field's response): 20 s on 16 vCPUs (AMD EPYC).", "phonopy, phonon spectrum and thermal properties from given force constants (32 atoms): 24 s on 4 vCPUs (AMD EPYC).", "phonopy, phonon density of states from given force constants (32 atoms): 10 s on 4 vCPUs (AMD EPYC).", "phonopy, phonon dispersion from given force constants (32 atoms): 2 s on 4 vCPUs (AMD EPYC).", "Together these used 50 vCPU-hours."]}}